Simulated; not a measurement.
{"property": "capture of carriers at a defect's level", "host": "4H-SiC", "formula": "SiC", "space_group": "P6_3mc", "defect": "B on a site of Si next to Ga on a site of Si", "symbol": "B_Si–Ga_Si", "level": "(0/-1)", "lies_on": "the hexagonal site of Si and the hexagonal site of Si", "series": ["Capture at the levels of B_Si–Ga_Si in 4H-SiC", "Capture at the (0/-1) level of B_Si in 4H-SiC, alone and with a neighbouring defect", "Capture at the (0/-1) level of Ga_Si in 4H-SiC, alone and with a neighbouring defect"], "method": "Every value is calculated by DFT, and not measured, in our plane-wave PAW DFT code. Each is under its method's name: the screened hybrid HSE06; DD-r²SCAN, which is r²SCAN with a share of 1/ε∞ = 0.151 of unscreened exact exchange; the middle-range hybrid HISS; or plain r²SCAN, whose gap is too narrow. The cell has 160 sites, on r²SCAN's lattice, with a shifted 2×2×2 k-mesh and smooth cutoffs centred on 390 eV (HSE06, DD-r²SCAN, HISS and r²SCAN). Each charge's start came from a search of many sites, shapes and spins in r²SCAN and HSE06, on an earlier build. HSE06 relaxed those starts. To find two states that a downhill path joins, one charge's structure is then given the other charge and relaxed. Each method relaxed both states at those spins, and followed each along the line through the minima, with closed shells kept unpolarised. Lower electronic states were searched for at both minima's structures, and not at the other points. The points take a looser SCF tolerance than the default, which moved a test's energy by under 0.2 meV. Where the carrier leaves its orbital on the defect, the difference of the two curves is extended as a straight line. Levels have Kumagai and Oba's correction (Phys. Rev. B 89, 195205), and count from that method's own band edges. The ions beyond the cell are added, as a second vibration that a point charge displaces, to the relaxation energies, Huang–Rhys factors, light, barriers and cross-sections. Cross-sections follow Alkauskas, Yan and Van de Walle (Phys. Rev. B 90, 075202), on each method's anharmonic curves. All take HSE06's electron–phonon coupling with the bands within 26 meV of the edge, uncorrected for the cell's charge, and a point charge's Sommerfeld factor at HSE06's harmonic mean mass. That analysis is by our own code. There is no spin–orbit coupling, dispersion term, vibrational entropy or narrowing of the gap by vibrations.", "lab_check": {"result": "This kind missed most of the marks that were set before it was compared with measurements. Only its levels passed. The figures are HSE06's, mostly for Si, Ge and GaN, and no gate oxide or silicon nitride was checked.", "levels": "Passed in HSE06 and DD-r²SCAN, and missed in the other two. 55 of 57 were found, and missed by 0.13 eV on average (10% of the gap), and by up to 0.67. DD-r²SCAN's missed by 0.13, HISS's by 0.18 and r²SCAN's by 0.28. Differences within a host missed by 0.14 eV, which is 90% of their mean size, though those over 0.2 eV had the right sign in 93% of pairs. The only three in oxides (Ga₂O₃ and ZnO) were all about 0.4 eV too shallow (34 to 71% of their depth). HSE06's gaps of GaN and AlN are 8% too narrow, and the other hybrids' 5 to 16% too wide. Oxides' gaps may be further off.", "relaxation_energies": "Missed. 20 were too large by 0.17 eV on average (53% of the measured mean), as an offset and not a factor, and the other hybrids' were larger still. In GaN about 0.07 eV of that comes from how the measured ones are defined. Changes within a host were good to 28%, and those over 0.1 eV had the right sign in 96% of pairs. Ten phonon energies were 37% too low, largely as they leave out the ions beyond the cell.", "light": "Missed. All 16 energies were too low, by 0.45 eV on average (17%; DD-r²SCAN's missed by 12% and HISS's by 11%) and by up to 1.3 in ZnO, though changes over 0.2 eV within a host all had the right sign. Ten widths in GaN were within 11% on average, but their order was unreliable.", "cross_sections": "Missed badly. 30 of 44 got a value. The 16 that release under three times their relaxation energy were off by a median factor of 10, and by up to 10⁵. The other 14 were off by a median factor of about 6,000, and by up to 10¹⁰ or more, nearly all too low, as were all 7 at attractive centres.", "barriers": "Missed. The cross-sections' own had a value for only 11, which missed by 0.02 eV on average, or as much as their size. Of the 16 classical barriers on the curves, 8 were under 0.1 eV, and the rest were 0.12 to 2.3 eV. So a high barrier or a small cross-section here doesn't show that the real capture is slow."}, "known_error": "A random sample, of 69 levels of 25 defects, was repeated in HSE06 in a cell about twice as large, at one k-point. In gaps over 2 eV the levels moved by 0.3% of the gap on average, the relaxation energies by 1.5% of their mean and the barriers by 5% of theirs. In narrower gaps those were 1.3%, 7% and 27%, the last mostly in a few cases. Cross-sections typically moved under twofold, but at worst by over 10⁵ (in Ge). By the later, fuller set of those repeats, about one in nine distances between the minima, and one in seven Huang–Rhys factors, moved by 10% or more. Searching 26 crossings in all coordinates changed their barriers by about 20% of their mean, and lowered 5 by over 0.1 eV. In a small cell, VASP's HSE06 repeated 172 sums of the two relaxation energies to 0.3% of their mean in the wider gaps, and to 0.5% in the narrower. In one more it ended in another electronic state, and was 55% higher. A barrier that rests on an extended curve is rough. Searching 61 defects again, with three times the random moves, found a lower state at 7 of their 183 stable charges (4%).", "definitions": "Q is the mass-weighted distance along the straight line from the higher charge's minimum (x = 0) to the lower's (x = 1). A charge's relaxation energy is its energy at the other's structure above its own minimum. Its phonon energy is from the cell's curvature along Q about that minimum, and its Huang–Rhys factor counts the phonons in its relaxation. A barrier on the curves is the least classical energy at which the two states meet, with the carrier at its band's edge. Tunnelling or a crossing off the line can make a real activation energy far lower, and a repulsive centre's field adds to it. Marcus's is (released − λ)²/4λ, for the mean relaxation energy λ, where the two are within twofold. A capture is inverted if it releases more than the final charge's relaxation energy. Light's energies are vertical ones, between the level and that band's edge. They're given where they lie in the gap and both charges keep the carrier on the defect, and don't show that it glows. A width is at half height, for a Gaussian. It takes one vibration along the line for all those in the cell, and so is narrower than they would give wherever soft and stiff ones both take part. A cross-section is for direct capture by many phonons alone, into one final structure, and is the coefficient over √(3kT/m), with the density-of-states mass. It leaves out capture through excited or hydrogen-like states, other vibrations, Auger capture and light, so a real one can be far larger. The carrier is taken to be in its band, though many oxides trap holes by themselves. A host's atom between the sites, with an empty site beside it, has sometimes just swung aside by about 1 Å, with its bonds whole. A small v is a vacancy.", "band_gap_eV": {"HSE06": 3.14, "DD-r²SCAN": 3.5, "HISS": 3.68, "r²SCAN": 2.61}, "level_above_valence_band_eV": {"HSE06": 0.46, "DD-r²SCAN": 0.55, "HISS": 0.65, "r²SCAN": 0.24}, "distance_between_the_minima_u½Å": {"HSE06": 1.26, "DD-r²SCAN": 1.34, "HISS": 1.67, "r²SCAN": 0.84}, "longest_move_of_an_atom_Å": {"HSE06": 0.23, "DD-r²SCAN": 0.26, "HISS": 0.32, "r²SCAN": 0.17}, "part_of_each_relaxation_energy_from_ions_beyond_the_cell_eV": 0.09, "states": [{"charge": 0, "net_spin_μB": 0, "structure_in_HSE06": "One Ga lies on a 4-fold site of Si, with 4 C at 1.96 to 2.29 Å. One B lies on a 4-fold site of Si, with 3 C at 1.60 to 1.68 Å. Those two atoms are 2.94 Å apart.", "relaxation_is_a_rough_one_from_an_extended_curve_in": "HISS", "relaxation_energy_eV": {"HSE06": 0.34, "DD-r²SCAN": 0.33, "HISS": 0.59, "r²SCAN": 0.17}, "phonon_energy_meV": {"HSE06": 40, "DD-r²SCAN": 40, "HISS": 47, "r²SCAN": 33}, "Huang_Rhys_factor": {"HSE06": 6.9, "DD-r²SCAN": 6.9, "HISS": 11.0, "r²SCAN": 3.2}}, {"charge": -1, "net_spin_μB": 1, "structure_in_HSE06": "One Ga lies on a 4-fold site of Si, with 4 C at 1.97 to 2.16 Å. One B lies on a 4-fold site of Si, with 4 C at 1.68 to 1.83 Å. Those two atoms are 3.08 Å apart.", "relaxation_energy_eV": {"HSE06": 0.45, "DD-r²SCAN": 0.34, "HISS": 0.46, "r²SCAN": 0.24}, "phonon_energy_meV": {"HSE06": 56, "DD-r²SCAN": 53, "HISS": 60, "r²SCAN": 51}, "Huang_Rhys_factor": {"HSE06": 7.3, "DD-r²SCAN": 5.4, "HISS": 6.9, "r²SCAN": 3.6}}], "electron_capture": {"reaction": "B_Si–Ga_Si(0) + e⁻ → B_Si–Ga_Si(-1)", "centre": "neutral", "energy_released_eV": {"HSE06": 2.68, "DD-r²SCAN": 2.95, "HISS": 3.03, "r²SCAN": 2.37}, "barrier_rests_on_an_extended_curve_in": "HSE06, DD-r²SCAN and r²SCAN", "barrier_on_the_curves_eV": {"HSE06": "over 2.5", "DD-r²SCAN": "over 2.5", "HISS": "over 2.5", "r²SCAN": "over 2.5"}, "Marcus's_barrier_eV": {"HSE06": "over 2.5", "DD-r²SCAN": "over 2.5", "HISS": "over 2.5", "r²SCAN": "over 2.5"}, "emitted_light_eV": {"HSE06": 2.23, "DD-r²SCAN": 2.61, "HISS": 2.57, "r²SCAN": 2.13}, "its_width_at_0_K_eV": {"HSE06": 0.36, "DD-r²SCAN": 0.29, "HISS": 0.29, "r²SCAN": 0.3}, "absorbed_light_that_frees_the_carrier_eV": {"HSE06": 3.01, "DD-r²SCAN": 3.28, "r²SCAN": 2.54}, "doubts_on_the_cross_section": "In HSE06 the capture releases over three times its relaxation energy, where one vibration gives far too little, and other routes usually take over.", "direct_multiphonon_cross_section_at_300_K_cm²": {"HSE06": "under 1e-24", "DD-r²SCAN": "under 1e-24", "HISS": "under 1e-24", "r²SCAN": "under 1e-24"}, "in_HSE06": {"coupling_eV_per_u½Å": 0.0049, "coupling_taken_at": "B_Si–Ga_Si(-1)", "Sommerfeld_factor_at_300_K": 1.0}}, "hole_capture": {"reaction": "B_Si–Ga_Si(-1) + h⁺ → B_Si–Ga_Si(0)", "centre": "attractive", "energy_released_eV": {"HSE06": 0.46, "DD-r²SCAN": 0.55, "HISS": 0.65, "r²SCAN": 0.24}, "barrier_rests_on_an_extended_curve_in": "HSE06, DD-r²SCAN, HISS and r²SCAN", "barrier_on_the_curves_eV": {"HSE06": 0.02, "DD-r²SCAN": 0.07, "HISS": 0.0, "r²SCAN": 0.01}, "Marcus's_barrier_eV": {"HSE06": 0.0, "DD-r²SCAN": 0.04, "HISS": 0.01, "r²SCAN": 0.0}, "emitted_light_eV": {"HSE06": 0.13, "DD-r²SCAN": 0.22, "r²SCAN": 0.07}, "absorbed_light_that_frees_the_carrier_eV": {"HSE06": 0.91, "DD-r²SCAN": 0.89, "HISS": 1.11, "r²SCAN": 0.48}, "doubts_on_the_cross_section": "A value over 2.6e-14 cm² passes what s-wave scattering allows at 300 K, so it only shows that the capture is very fast.", "direct_multiphonon_cross_section_at_300_K_cm²": {"HSE06": 7.8e-13, "DD-r²SCAN": 4e-13, "HISS": 1.6e-12, "r²SCAN": 5e-13}, "its_range_among_the_hybrids_in_decades": 0.6, "in_HSE06": {"coupling_eV_per_u½Å": 0.11, "coupling_taken_at": "B_Si–Ga_Si(0)", "Sommerfeld_factor_at_300_K": 13.0, "coefficient_at_300_K_cm³_per_s": 7.1e-06, "cross_section_cm²": {"150 K": 1.5e-12, "450 K": 5.3e-13}, "its_activation_energy_near_300_K_eV": -0.02}}, "agreement_between_methods": {"the_level_lies": {"in the gap's lower half": "HSE06, DD-r²SCAN, HISS and r²SCAN"}, "the_lower_barrier_on_the_curves_is": {"the hole's": "HSE06, DD-r²SCAN, HISS and r²SCAN"}, "the_electron's_capture_is": {"inverted": "HSE06, DD-r²SCAN, HISS and r²SCAN"}, "the_hole's_capture_is": {"inverted": "HSE06, DD-r²SCAN, HISS and r²SCAN"}, "range_of_λ_among_the_hybrids_as_percent_of_its_mean": 45}, "atoms_in_HSE06": {"orbital_that_takes_the_carrier": "By Löwdin's projections at x = 0.5 and one k-point, which can make like atoms differ, it has 25% on C1 (mostly p), 20% on C7 (mostly p) and 6% on Ga1 (mostly p), and 7% on the half of the atoms that is furthest from the defect.", "bonds_and_near_distances_that_change_most_Å_from_0_to_-1": ["C7–B1 2.195 → 1.825", "C1–Ga1 2.294 → 2.159", "C3–B1 1.681 → 1.758", "C2–B1 1.672 → 1.744", "C1–B1 1.605 → 1.677", "C7–Si1 1.916 → 1.889"], "columns": "atom | place at x = 0, in Å from the defect's middle | move to x = 1, in Å | moments at x = 0 and 1, in μB | Bader charges likewise", "nearest_atoms": ["Ga1 | 0.78 1.25 -0.03 | 0.01 -0.04 -0.02 | 0.00 0.09 | 1.29 1.30", "B1 | -0.78 -1.25 0.03 | 0.02 -0.21 -0.09 | 0.00 0.03 | 1.77 1.73", "C1 | 0.61 -0.94 -0.71 | 0.05 0.10 0.00 | 0.00 0.32 | -2.22 -2.22", "C2 | -2.18 -0.64 -0.65 | 0.00 -0.01 -0.01 | 0.00 0.01 | -2.70 -2.69", "C3 | -0.75 -1.46 1.70 | 0.01 -0.03 0.00 | 0.00 0.01 | -2.69 -2.68", "C4 | -0.83 2.10 -0.75 | 0.00 0.00 0.00 | 0.00 0.04 | -2.59 -2.61", "C5 | 0.80 1.17 1.93 | 0.00 0.00 0.00 | 0.00 0.03 | -2.59 -2.61", "C6 | 2.42 2.08 -0.75 | 0.00 0.01 0.00 | 0.00 0.03 | -2.59 -2.62", "C7 | -0.69 -3.29 -0.75 | -0.04 0.12 0.07 | 0.00 0.10 | -2.15 -2.56", "Si1 | -2.28 -4.11 -0.06 | 0.02 0.00 -0.01 | 0.00 0.01 | 2.83 2.84"]}, "curves_in_HSE06": {"columns": "x | Q in u½Å | the cell's energy in eV above its own minimum, of B_Si–Ga_Si(0) | of B_Si–Ga_Si(-1). Brackets mark a point that the curve leaves out, as one charge's electrons are changing their state there or before it, and a dash one that wasn't obtained.", "points": ["-2.37 | -2.99 | 2.606 | (4.101)", "-1.80 | -2.27 | 1.416 | 2.685", "-1.25 | -1.58 | 0.632 | 1.658", "-0.71 | -0.90 | 0.186 | 0.951", "0.00 | 0.00 | 0.000 | 0.364", "0.25 | 0.32 | 0.018 | 0.224", "0.50 | 0.63 | 0.066 | 0.111", "0.75 | 0.95 | 0.142 | 0.031", "1.00 | 1.26 | 0.247 | 0.000", "1.54 | 1.94 | (0.659) | 0.239", "1.82 | 2.30 | (1.065) | 0.652", "2.12 | 2.68 | (1.788) | 1.452", "2.40 | 3.03 | – | 2.672"]}, "host_crystal": {"primitive_cell_Å": ["3.0779 0.0000 0.0000", "-1.5390 2.6655 0.0000", "0.0000 0.0000 10.0772"], "supercell_matrix": [[0, 4, 0], [2, -1, -1], [-5, -2, 0]], "nearest_image_Å": 12.3, "means_over_directions_in_r²SCAN": {"optical_permittivity": 6.64, "static_permittivity": 10.0, "mean_longitudinal_optical_phonon_meV": 121}, "masses_of_one_band_and_valley_in_HSE06": {"electron": {"density_of_states": 0.35, "harmonic_mean": 0.34}, "hole": {"density_of_states": 1.6, "harmonic_mean": 0.68}}}, "run_times": ["HSE06 relaxation and search for lower electronic states in our DFT code, 3 runs (160 atoms): 26 to 31 s each on one H100.", "HSE06 in our DFT code: both charges' relaxations, the points of both curves, and the searches for lower electronic states (160 atoms): 213 s on one H100.", "HSE06 relaxation of the perfect supercell, and band edges in the primitive cell, in our DFT code (160 atoms): 12 s on one H200.", "HSE06 electron–phonon couplings with the band edges in our DFT code (160 atoms): 95 s on one H100.", "DD-r²SCAN in our DFT code: both charges' relaxations, the points of both curves, and the searches for lower electronic states (160 atoms): 306 s on one H100.", "DD-r²SCAN relaxation of the perfect supercell, and band edges in the primitive cell, in our DFT code (160 atoms): 15 s on one H100.", "HISS in our DFT code: both charges' relaxations, the points of both curves, and the searches for lower electronic states (160 atoms): 320 s on one H100.", "HISS relaxation of the perfect supercell, and band edges in the primitive cell, in our DFT code (160 atoms): 33 s on one H200.", "r²SCAN in our DFT code: both charges' relaxations, the points of both curves, and the searches for lower electronic states (160 atoms): 978 s on 32 vCPUs (AMD EPYC 9755).", "r²SCAN relaxation of the perfect supercell, and band edges in the primitive cell, in our DFT code (160 atoms): 17 s on 32 vCPUs (AMD EPYC)."]}